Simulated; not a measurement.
{"formula": "CsIn2MoF8", "space_group": "P-1", "property": "electric field gradients and quadrupole couplings", "method": {"name": "r²SCAN+U (U = 2.7 eV on Mo)", "program": "dft", "known_error": "In our tests on 74 crystals, none a known magnet or with a U, 83 quadrupole couplings lay typically 10% from the measured ones, but small ones can be far off, and in four salts with nearly degenerate d orbitals Fe's Mössbauer splittings were mostly 1.6 to 3 times too large."}, "notes": ["The gradients are for atoms at rest. Vzz is the tensor's principal value of largest size. A coupling is the size of eQVzz/h, for the isotope's tabulated quadrupole moment Q (Stone, IAEA, INDC(NDS)-0833, 2021). A site's number counts its element's sites in the structure's order.", "Spin–orbit coupling is left out, which can move the gradients at and beside In. In our tests it moved some heavy elements' by next to nothing, and Bi's in Bi₂Se₃ by over half.", "The gradients are those of the magnetic state, whose order, uneven filling of the orbitals or slight distortion can give a site a gradient or an asymmetry that the structure's symmetry forbids. Where it makes a site's atoms differ, the largest is given. An NQR line leaves out the hyperfine field of that order, which would split it.", "The remaining notes are on the crystal's structure and ground state.", "The gap in r²SCAN+U may be too narrow, but a U on Mo or W can also open a gap in a crystal that is really a metal.", "r²SCAN+U can choose the wrong magnetic order, or give one to a crystal that really has none."], "caution": "The crystal's structure or ground state is in some doubt; see the notes after the results.", "structure": {"cell": {"a": 5.104, "b": 5.831, "c": 8.388, "alpha": 80.48, "beta": 86.92, "gamma": 77.93}, "sites": [["Cs", "1a", 0, 0, 0], ["In", "2i", 0.4145, 0.3998, 0.6448], ["Mo", "1b", 0, 0, 0.5], ["F", "2i", 0.0662, 0.2546, 0.6324], ["F", "2i", 0.1358, 0.7305, 0.688], ["F", "2i", 0.3574, 0.9648, 0.3712], ["F", "2i", 0.4424, 0.2984, 0.8813]], "relaxed_in": "r²SCAN+U (U = 2.7 eV on Mo)", "starting_structure": "a calculated one from the Alexandria database"}, "values": {"sites": {"Cs": {"Vzz_1e21_V_per_m2": -4.98, "asymmetry": 0.43, "isotope": "133Cs", "quadrupole_coupling_size_MHz": 0.413, "highest_NQR_line_MHz": 0.087}, "In": {"Vzz_1e21_V_per_m2": -26.8, "asymmetry": 0.26, "Vzz_axis": "at 20° to its shortest bond (to F)", "isotope": "115In", "quadrupole_coupling_size_MHz": 500, "highest_NQR_line_MHz": 82.9}, "Mo": {"Vzz_1e21_V_per_m2": 3.97, "asymmetry": 0.54, "isotope": "95Mo", "quadrupole_coupling_size_MHz": 2.11, "highest_NQR_line_MHz": 0.602}, "F1": {"Vzz_1e21_V_per_m2": 8.67, "asymmetry": 0.51}, "F2": {"Vzz_1e21_V_per_m2": 8.0, "asymmetry": 0.55}, "F3": {"Vzz_1e21_V_per_m2": 7.88, "asymmetry": 0.68}, "F4": {"Vzz_1e21_V_per_m2": 10.6, "asymmetry": 0.18}}}, "ground_state": {"method": "r²SCAN+U", "program": "dft", "energy_above_hull_meV_per_atom": 64, "magnetic_order": "antiferromagnetic"}, "notes_on_the_results": {"notes": ["By Löwdin's projections, In's p orbital along the axis of Vzz holds 0.54 electrons, and the two across it 0.28 each on average. These counts move charge from anions to cations, so they compare only between sites with like neighbours, and to about 0.03 electron. In our tests such counts followed large changes of a gradient, but not always those of about 10%.", "The remaining notes are on the crystal's structure and ground state.", "The lowest calculated mixture of competing phases rests on the fitted energy of Mo, with which that metal's compounds are usually off by 0.1 eV for each of its atoms, and seldom by over 0.3. Alloys and other metal-rich compounds of Mo are left out in r²SCAN+U, and one of them might lower the mixture."]}, "run_times": {"this_property": ["r²SCAN+U single point with electric field gradients (24 atoms, 96 k-points, spin-polarised): 98 s on 16 vCPUs (Intel Xeon).", "r²SCAN+U single point (24 atoms, 96 k-points, spin-polarised): 2.1 min on 16 vCPUs (Intel Xeon).", "Together these used 60 vCPU-minutes."]}}